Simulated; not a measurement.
{"molecule": "Ta(NtBu)(NEtMe)3", "what": "The cross section and rate for the ionisation of (tert-butylimido)tris(ethylmethylamido)tantalum (TBTEMT) by electrons, with its polarisability, in the gas", "formula": "C13H33N4Ta", "ligands": {"NtBu": "tert-butylimido", "NEtMe": "ethylmethylamido"}, "about": "Each species is calculated as one molecule in vacuum, in its lowest form found. Molecules are chosen to fill series, and some have never been made.", "series": ["The ions of Ta(NtBu)X3, in the gas", "The ions of Ta(NtBu)(NEtMe)ₙ, in the gas"], "method": {"structure": "The lowest form found of the neutral, a singlet, from starts that the learned potential OrbMol-v2 proposed. It was relaxed in ωB97X-D3(BJ), in PySCF.", "cross_section": "The binary-encounter-Bethe (BEB) model of Kim and Rudd (Phys. Rev. A 50, 3954), a formula with no fitted constant, on the binding and kinetic energies of Hartree–Fock orbitals from PySCF 2.15.1. Those are in def2-TZVP. The level with the largest share (89%) of the orbital that ωB97X-D3(BJ)'s ion lacks is moved to ωB97M-V's vertical ionisation energy, as is any that lies above that, and the others keep Hartree–Fock's energies, which are often too deep. The rates depend strongly on those levels, so they're rougher than the peak. It's the total over all the ions that a collision gives, but leaves out excitation followed by autoionisation. Orbitals of like energies are listed together. Atoms beyond Ne have that basis uncontracted, and SBKJC core potentials, after Huo and Kim (Chem. Phys. Lett. 319, 576). Ionisation from those cores is left out.", "on_G₀W₀'s_levels": "The same sum, on ωB97X-D3(BJ)'s orbitals in that basis, with their binding energies from PySCF's G₀W₀ (density-fitted, by analytic continuation), and with no level moved. Each estimates a band of the photoelectron spectrum, without spin–orbit coupling, though beyond about 20 eV a real band often breaks up into satellites. Levels that DFT puts deeper than 40 eV only keep DFT's energies, and are marked so. A level's make-up is Löwdin's, in the free atoms' orbitals.", "dipole_and_polarisability": "ωB97M-V without its VV10 term, in PySCF, with all electrons in x2c-TZVPPall and diffuse functions. The polarisability is the electronic part alone, from the dipole in small static fields."}, "checks_against_measurements": ["On 1 measured peak cross section of a transition metal's compound, BEB on Hartree–Fock's levels is off by 0.30 Å² (2.0%), but that is too few to judge. BEB on G₀W₀'s levels is off by 9.7%.", "The rates, and the cross sections away from the peak, aren't checked.", "On 23 measured first photoelectron bands of transition metals' compounds (mostly closed shells), G₀W₀ is off by a mean of 0.25 eV (2.6%) and at most 0.7 eV, which passes the limit of 5% that was set beforehand. Their deeper levels aren't checked.", "On 16 measured polarisabilities (of hydrides, halides, three metallocenes and OsO4), ωB97M-V is off by a mean of 0.31 Å³ (3.6%), which passes the limit of 6% that was set beforehand, as do its trends. It had no case like this one, so this counts as unchecked."], "vertical_ionisation_energy_eV": {"ωB97M-V": 7.48, "PBE0-D3(BJ)": 7.03, "r²SCAN-D4": 6.77, "B2GP-PLYP-D3(BJ)": 7.35}, "Hartree–Fock_orbitals_[binding_eV,kinetic_eV,electrons]": [[8.8, 42.6, 2, "moved to the ionisation energy"], [9.0, 42.3, 2], [9.2, 41.0, 2], [9.7, 40.2, 2], [10.2, 38.5, 2], [12.3, 39.0, 4], [12.7, 35.1, 6], [13.1, 36.7, 4], [13.3, 33.0, 6], [13.6, 28.6, 2], [13.9, 31.5, 4], [14.3, 29.0, 4], [14.5, 27.8, 4], [14.8, 28.0, 2], [14.9, 32.2, 2], [15.2, 31.9, 2], [15.4, 26.7, 2], [16.1, 28.9, 10], [16.6, 30.9, 4], [17.0, 29.0, 4], [17.3, 26.2, 4], [17.8, 27.0, 2], [19.4, 40.2, 2], [21.6, 37.4, 6], [24.2, 37.9, 4], [24.8, 35.5, 6], [26.0, 47.2, 2], [27.2, 37.1, 6], [30.7, 41.6, 2], [32.0, 46.3, 6], [49.4, 45.9, 6], [88.1, 35.9, 2], [305.6, 435.9, 26], [422.3, 601.9, 8]], "BEB_cross_section_Å²": {"8 eV": 0.11, "10 eV": 0.828, "12 eV": 2.25, "15 eV": 5.98, "20 eV": 16.1, "30 eV": 31.5, "50 eV": 44.6, "70 eV": 47.7, "100 eV": 46.7, "200 eV": 37.2, "500 eV": 21.9, "1000 eV": 13.3}, "its_peak": {"eV": 76, "Å²": 47.8}, "BEB_rate_coefficient_for_Maxwellian_electrons_m³_per_s": {"kT = 2 eV": {"value": 1.4e-15, "with_the_methods'_highest_and_lowest_ionisation_energies": [1.4e-15, 1.7e-15]}, "kT = 3 eV": {"value": 9.6e-15, "with_the_methods'_highest_and_lowest_ionisation_energies": [9.6e-15, 1.1e-14]}, "kT = 5 eV": {"value": 6e-14, "with_the_methods'_highest_and_lowest_ionisation_energies": [6e-14, 6.3e-14]}, "kT = 10 eV": {"value": 3.2e-13, "with_the_methods'_highest_and_lowest_ionisation_energies": [3.2e-13, 3.2e-13]}}, "on_G₀W₀'s_levels": {"G₀W₀_levels_[binding_eV,kinetic_eV,electrons,make-up]": [[7.7, 44.1, 2, "74% N 2p"], [7.9, 43.4, 2, "70% N 2p"], [8.2, 42.5, 2, "69% N 2p"], [8.6, 41.7, 2, "57% N 2p, 20% Ta 5d"], [9.0, 39.4, 2, "51% N 2p, 24% Ta 5d"], [11.1, 40.7, 4, "33% C 2p, 29% N 2p"], [11.4, 37.9, 2, "35% C 2p, 27% N 2p"], [11.7, 34.8, 4, "58% C 2p, 26% H 1s"], [12.0, 37.3, 4, "44% C 2p, 28% H 1s"], [12.4, 33.7, 6, "55% C 2p, 34% H 1s"], [12.7, 30.9, 4, "57% C 2p, 36% H 1s"], [13.1, 31.7, 4, "56% C 2p, 33% H 1s"], [13.5, 28.4, 6, "60% C 2p, 34% H 1s"], [13.7, 32.7, 2, "53% C 2p, 26% H 1s"], [13.8, 28.7, 2, "60% C 2p, 35% H 1s"], [14.0, 32.3, 2, "54% C 2p, 26% H 1s"], [14.2, 27.2, 2, "59% C 2p, 32% H 1s"], [14.7, 27.7, 2, "65% C 2p, 25% H 1s"], [14.7, 30.1, 8, "56% C 2p, 23% H 1s"], [15.1, 31.5, 4, "52% C 2p, 20% N 2p"], [15.5, 30.0, 4, "52% C 2p, 22% N 2p"], [15.7, 26.5, 4, "55% C 2p, 24% H 1s"], [16.2, 27.5, 2, "53% C 2p, 24% H 1s"], [17.1, 40.3, 2, "32% C 2p, 22% H 1s"], [19.1, 38.3, 6, "31% H 1s, 26% C 2p"], [21.2, 39.0, 4, "38% C 2s, 32% H 1s"], [21.8, 36.4, 6, "44% C 2s, 32% H 1s"], [22.0, 47.8, 2, "33% N 2s, 22% C 2p"], [23.7, 38.1, 6, "52% C 2s, 26% H 1s"], [25.9, 41.8, 2, "50% C 2s, 20% N 2s"], [27.0, 46.7, 6, "40% N 2s, 30% C 2s"], [44.3, 45.9, 6, "95% Ta 5p", "DFT's"], [78.6, 36.4, 2, "95% Ta 5s", "DFT's"], [279.6, 435.5, 26, "99% C 1s", "DFT's"], [391.2, 601.4, 8, "100% N 1s", "DFT's"]], "BEB_cross_section_Å²": {"8 eV": 0.0803, "10 eV": 1.59, "12 eV": 3.59, "15 eV": 9.39, "20 eV": 21.9, "30 eV": 39.4, "50 eV": 53.1, "70 eV": 55.8, "100 eV": 53.9, "200 eV": 42.4, "500 eV": 24.7, "1000 eV": 14.9}, "its_peak": {"eV": 72, "Å²": 55.8}, "BEB_rate_coefficient_for_Maxwellian_electrons_m³_per_s": {"kT = 2 eV": 2.2e-15, "kT = 3 eV": 1.4e-14, "kT = 5 eV": 8.3e-14, "kT = 10 eV": 4e-13}, "agreement": "Its first level, at 7.66 eV, is 2% above ωB97M-V's vertical ionisation energy. Its peak is 17% above that on Hartree–Fock's levels, and its rate at kT = 3 eV is 50% above theirs."}, "in_ωB97M-V": {"dipole_moment_D": 1.54, "mean_polarisability_Å³": 36.2}, "atoms_in_ωB97X-D3(BJ)_Å": "Ta 0.000 0.000 0.000; C 2.913 -2.578 1.186; C 2.929 -1.196 0.514; C 3.601 -0.172 1.443; C 3.693 -1.275 -0.817; N 1.573 -0.787 0.256; H 3.937 -2.938 1.383; H 2.402 -3.308 0.540; H 2.373 -2.529 2.144; H 4.640 -0.461 1.674; H 3.041 -0.094 2.388; H 3.613 0.823 0.971; H 4.733 -1.602 -0.659; H 3.202 -1.986 -1.499; H 3.711 -0.289 -1.308; C 1.697 2.576 -1.055; C 0.926 2.946 0.206; N -0.059 1.941 0.575; C -0.901 2.393 1.670; H 2.224 1.616 -0.930; H 1.021 2.480 -1.918; H 2.451 3.343 -1.290; H 0.413 3.915 0.045; H 1.637 3.110 1.043; H -1.470 3.301 1.391; H -1.624 1.615 1.960; H -0.305 2.641 2.570; C -3.383 -1.732 -0.220; C -2.718 -0.696 0.686; N -1.342 -1.012 1.054; C -1.195 -2.137 1.956; H -3.473 -2.708 0.280; H -4.396 -1.408 -0.508; H -2.784 -1.869 -1.135; H -2.728 0.283 0.168; H -3.322 -0.542 1.602; H -1.549 -3.085 1.511; H -0.136 -2.265 2.214; H -1.765 -1.972 2.890; C 1.262 -0.252 -3.809; C 0.263 -1.002 -2.928; N -0.411 -0.155 -1.953; C -1.461 0.674 -2.520; H 1.732 -0.935 -4.536; H 0.780 0.559 -4.377; H 2.057 0.190 -3.190; H -0.495 -1.501 -3.565; H 0.791 -1.799 -2.384; H -1.902 1.327 -1.749; H -1.084 1.343 -3.316; H -2.277 0.064 -2.954", "run_times": ["ωB97X-D3(BJ) relaxations of a neutral species, with its vibrations, and its single points in four functionals and with spin–orbit coupling, and its ions at that structure, its Hartree–Fock orbitals and its dipole in small fields, in PySCF (51 atoms): 8,869 s on 32 vCPUs (AMD EPYC).", "ωB97X-D3(BJ) single points of a neutral and its cation, with the neutral's Hartree–Fock orbitals and G0W0 levels, in PySCF (51 atoms): 2,837 s on 60 vCPUs (Intel Xeon)."]}